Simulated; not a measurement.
{"material": "amorphous Ga₂₀Ge₁₆S₅₀Se₁₄", "nominal_atomic_percent": {"Ga": 20.0, "Ge": 16.0, "S": 50.0, "Se": 14.0}, "how_its_cells_were_made": "A learned potential (a NEP) cooled 6 melts of about 100 atoms (starting temperature 1200 K) at 0.7 K/ps, under 0.3 GPa, and another, PET-MAD, annealed them. VASP, in r²SCAN+rVV10 without spin, then relaxed each glass's atoms and volume at 0 K. The melts were cooled under a load, which was chosen to bring six trial glasses near their measured densities. So fast a quench leaves more disorder than a real glass has, and the composition may really crystallise or unmix.", "cells": 6, "density": {"method": "The volume that VASP's r²SCAN+rVV10 gave after the learned potential's quench.", "known_error": "It was about 4% under the measured density in 32 chalcogenide glasses and films.", "g_per_cm3": 3.4}, "thermal_conductivity": {"method": "Calculated by the harmonic theory of Allen and Feldman, in r²SCAN+rVV10 without spin, by our plane-wave PAW DFT code. That relaxed each cell's atoms again at its volume, to 0.003 eV/Å, and found its force constants by perturbation theory, at 420 eV and Γ. They were interpolated to 4×4×4 wavevectors, with the long-ranged forces of the Born charges. Those forces are left out in cells 2, 3, 4 and 6, where the filled and empty levels at that k-point, which may be a defect's, lie within 0.5 eV, and the levels there are smeared by 0.05 eV. A mode's diffusivity sums its couplings to the others by the heat flux, and we gave that sum's delta function a Gaussian's standard deviation of 0.56 to 0.61 meV, which is four spacings of the lower half of the modes. The modes have Bose–Einstein statistics, and the structure is frozen at every temperature. Anharmonicity, the long free paths of sound waves, any electrons' heat and a film's interfaces are left out.", "known_error": "It usually reads low, and it failed its check on changes. For about 35 chalcogenide glasses and films at room temperature, it gave a median of about 0.75 of the measured value, and 0.6 to 1.15 for eight in ten. Most bulk selenides read about 0.7, as did Ge₂Sb₂Te₅, the best-measured film, while one laboratory's films and two Te-rich glasses mostly read high. It followed the changes among bulk Ge–Ga–Se glasses, but among like tellurides it did worse than assuming none. Other temperatures are unchecked, and many such glasses soften or crystallise below 600 K.", "numerical_tests": "In tests on about ten chalcogenide cells, another k-point moved the value at 300 K by up to 4%, and the recommended 500 eV by about 1% at most. Leaving out the Born charges' forces lowered it by 2 to 6%. VASP's force constants, with our own sum, gave 7% more in one cell. Twice the atoms moved GeSe₂'s by −1 ± 3%.", "at_300_k_w_per_m_k": 0.221, "its_standard_error_over_the_cells": 0.005, "by_cell_at_300_k_w_per_m_k": {"1": 0.243, "2": 0.21, "3": 0.216, "4": 0.221, "5": 0.208, "6": 0.229}, "thermal_diffusivity_at_300_k_mm2_per_s": 0.153, "by_temperature_w_per_m_k": {"100 K": 0.181, "150 K": 0.201, "200 K": 0.212, "250 K": 0.218, "300 K": 0.221, "400 K": 0.225, "500 K": 0.227, "600 K": 0.228}}, "minimum_thermal_conductivity": {"method": "Cahill and Pohl's formula, for comparison, with the speeds of sound from Voigt's averages of VASP's r²SCAN+rVV10 elastic constants. For those a learned potential proposed how the ions follow a strain.", "known_error": "It reads high. For about 35 chalcogenides, the value at 300 K was a median 1.3 times the measured one, and 1.1 to 2.1 for eight in ten. Such cells' Young's moduli average about 14% under the measured ones, so the speeds are probably a little low.", "longitudinal_and_transverse_speeds_km_per_s": [3.16, 1.78], "at_300_k_w_per_m_k": 0.42, "at_high_temperature_w_per_m_k": 0.43}, "thermodynamics": {"method": "Our harmonic sums over the same r²SCAN+rVV10 modes of our DFT code, at constant volume.", "known_error": "They weren't checked against measurements. They leave out anharmonicity, expansion, the glass transition and the configurational entropy.", "heat_capacity_j_per_g_k": {"100 K": 0.257, "150 K": 0.334, "200 K": 0.381, "250 K": 0.409, "300 K": 0.426, "400 K": 0.445, "500 K": 0.455, "600 K": 0.461}, "vibrational_entropy_at_300_k_j_per_k_and_mole_of_atoms": 32.1, "zero_point_energy_mev_per_atom": 38.9}, "vibrations": {"method": "Our sums over the same harmonic r²SCAN+rVV10 modes and Allen–Feldman diffusivities of our DFT code, with the cells pooled. A participation ratio is 1 where all atoms share a mode's energy equally.", "known_error": "They weren't checked against measurements. In four cells of various glasses, VASP's wavenumbers agreed within about 5 cm⁻¹ (root mean square). So small a cell describes the lowest band poorly, and overstates a localised mode's participation ratio.", "columns": ["per cent of the modes", "their mean diffusivity in mm²/s", "per cent of the conductivity at 300 K", "their mean participation ratio at Γ", "per cent of the infrared intensity at Γ, by the Born charges of cells 1 and 5"], "by_wavenumber_per_cm": {"0 to 50": [7.2, 0.497, 25.9, 0.39, 0.3], "50 to 100": [18.7, 0.264, 35.6, 0.44, 2.1], "100 to 150": [17.9, 0.17, 21.6, 0.4, 6.2], "150 to 200": [10.2, 0.083, 5.8, 0.27, 4.1], "200 to 250": [7.3, 0.024, 1.2, 0.11, 7.3], "250 to 300": [7.6, 0.03, 1.4, 0.1, 13.7], "300 to 350": [10.8, 0.046, 3.0, 0.15, 26.6], "350 to 400": [12.5, 0.058, 4.1, 0.17, 26.5], "400 to 450": [7.5, 0.037, 1.5, 0.12, 13.0], "450 to 500": [0.3, 0.001, 0.0, 0.03, 0.3], "500 to 550": [0.1, 0.0, 0.0, 0.02, 0.0]}}, "run_times": ["r²SCAN+rVV10 relaxation, perturbation theory with a field and Allen–Feldman sums in our DFT code, 2 runs (100 atoms): 1,977 to 2,005 s each on 16 vCPUs (AMD EPYC).", "r²SCAN+rVV10 relaxation, perturbation theory and Allen–Feldman sums in our DFT code, 4 runs (100 atoms): 1,287 to 2,131 s each on 16 vCPUs (AMD EPYC)."]}